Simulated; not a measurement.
{"material": "amorphous Hf₇₉Ta₂₁ oxide", "nominal_atomic_percent": {"Hf": 25.44, "O": 67.79, "Ta": 6.76}, "how_its_cells_were_made": "The learned potential PET-MAD-S 1.6 cooled 6 melts of about 99 atoms (starting temperature 4300 to 4500 K) at 94 to 290 K/ps, with its pressure corrected to DFT's, to 45% of their starting temperature, and then to 300 K in a few ps. VASP, in r²SCAN+rVV10 without spin, then relaxed each glass's atoms and volume at 0 K. Springs kept the hot anions from pairing. So fast a quench leaves more disorder than a real glass has, and the composition may really crystallise or unmix.", "cells": 6, "density": {"method": "The volume that VASP's r²SCAN+rVV10 gave after the learned potential's quench.", "known_error": "It was 4% from the measured density (root mean square) in 45 oxide glasses and dense films.", "g_per_cm3": 8.93}, "thermal_conductivity": {"method": "Calculated by the harmonic theory of Allen and Feldman, in r²SCAN+rVV10 without spin, by our plane-wave PAW DFT code. That relaxed each cell's atoms again at its volume, to 0.003 eV/Å, and found its force constants by perturbation theory, at 500 eV and Γ. They were interpolated to 4×4×4 wavevectors, with the long-ranged forces of the Born charges. A mode's diffusivity sums its couplings to the others by the heat flux, and we gave that sum's delta function a Gaussian's standard deviation of 1.1 to 1.2 meV, which is four spacings of the lower half of the modes. The modes have Bose–Einstein statistics, and the structure is frozen at every temperature. Anharmonicity, the long free paths of sound waves, any electrons' heat and a film's interfaces are left out.", "known_error": "It usually reads low, and it failed its check on films. For about 55 bulk oxide glasses at room temperature, it gave a median 0.8 of the measured value, and 0.65 to 1.1 for eight in ten. About a quarter of those were measured as diffusivities, which we multiplied by our own heat capacities. For 19 oxide and nitride films the median was 0.8 too, but that range was 0.5 to 1.6, and it predicted the changes between one laboratory's films no better than assuming none. In–Zn and In–Ga–Zn oxides read 0.45 to 0.75, and no oxide of Hf or Zr could be checked. Other temperatures are nearly unchecked, and the cold values can be much lower still, as Si₃N₄'s was at 100 K.", "numerical_tests": "In tests on three to fourteen oxide cells each, other k-points, a higher cutoff or HSE06 moved the value at 300 K by under 2%. Twice the atoms moved Al₂O₃'s by 2%, and SiO₂'s by −1 ± 8%. VASP's force constants, with our own sum, agreed within 3% in two cells.", "cautions": ["Some of these results are doubtful; see the notes after them."], "at_300_k_w_per_m_k": 0.787, "its_standard_error_over_the_cells": 0.01, "by_cell_at_300_k_w_per_m_k": {"1": 0.746, "2": 0.818, "3": 0.826, "4": 0.804, "5": 0.787, "6": 0.74}, "thermal_diffusivity_at_300_k_mm2_per_s": 0.321, "by_temperature_w_per_m_k": {"100 K": 0.39, "150 K": 0.534, "200 K": 0.644, "250 K": 0.727, "300 K": 0.787, "400 K": 0.863, "500 K": 0.907, "600 K": 0.933}, "notes_on_the_results": {"cautions": ["In cell 4, some interpolated modes away from Γ are imaginary, and are left out."]}}, "minimum_thermal_conductivity": {"method": "Cahill and Pohl's formula, for comparison, with the speeds of sound from Voigt's averages of VASP's r²SCAN+rVV10 elastic constants. For those a learned potential proposed how the ions follow a strain.", "known_error": "For about 75 oxides and nitrides, the value at 300 K was a median 1.0 times the measured one, and 0.7 to 1.6 for eight in ten. Such cells' Young's moduli average about a fifth under the measured ones, so the speeds are probably a tenth low.", "longitudinal_and_transverse_speeds_km_per_s": [4.39, 2.31], "at_300_k_w_per_m_k": 0.84, "at_high_temperature_w_per_m_k": 0.92}, "thermodynamics": {"method": "Our harmonic sums over the same r²SCAN+rVV10 modes of our DFT code, at constant volume.", "known_error": "They weren't checked against measurements. They leave out anharmonicity, expansion, the glass transition and the configurational entropy.", "heat_capacity_j_per_g_k": {"100 K": 0.118, "150 K": 0.174, "200 K": 0.217, "250 K": 0.25, "300 K": 0.274, "400 K": 0.306, "500 K": 0.324, "600 K": 0.335}, "vibrational_entropy_at_300_k_j_per_k_and_mole_of_atoms": 20.5, "zero_point_energy_mev_per_atom": 68.4}, "vibrations": {"method": "Our sums over the same harmonic r²SCAN+rVV10 modes and Allen–Feldman diffusivities of our DFT code, with the cells pooled. A participation ratio is 1 where all atoms share a mode's energy equally.", "known_error": "They weren't checked against measurements. In four cells of various glasses, VASP's wavenumbers agreed within about 5 cm⁻¹ (root mean square). So small a cell describes the lowest band poorly, and overstates a localised mode's participation ratio.", "columns": ["per cent of the modes", "their mean diffusivity in mm²/s", "per cent of the conductivity at 300 K", "their mean participation ratio at Γ", "per cent of the infrared intensity at Γ, by the Born charges of every cell"], "by_wavenumber_per_cm": {"0 to 50": [2.3, 0.719, 6.7, 0.2, 0.1], "50 to 100": [8.4, 0.444, 15.3, 0.25, 0.7], "100 to 150": [9.9, 0.369, 14.7, 0.27, 1.3], "150 to 200": [9.3, 0.312, 11.4, 0.32, 2.5], "200 to 250": [8.2, 0.237, 7.3, 0.35, 5.7], "250 to 300": [6.9, 0.256, 6.3, 0.33, 10.5], "300 to 350": [6.5, 0.285, 6.3, 0.33, 12.4], "350 to 400": [6.4, 0.293, 5.9, 0.33, 13.2], "400 to 450": [6.8, 0.289, 5.8, 0.32, 10.9], "450 to 500": [6.7, 0.287, 5.2, 0.31, 10.2], "500 to 550": [6.1, 0.265, 4.0, 0.28, 7.8], "550 to 600": [5.0, 0.28, 3.2, 0.25, 6.0], "600 to 650": [4.4, 0.298, 2.7, 0.25, 5.8], "650 to 700": [3.1, 0.321, 1.9, 0.25, 4.1], "700 to 750": [2.9, 0.315, 1.5, 0.24, 2.2], "750 to 800": [2.8, 0.262, 1.1, 0.21, 2.2], "800 to 850": [2.2, 0.167, 0.5, 0.14, 1.9], "850 to 900": [1.1, 0.111, 0.1, 0.06, 1.2], "900 to 950": [0.7, 0.064, 0.0, 0.04, 1.0], "950 to 1000": [0.3, 0.079, 0.0, 0.03, 0.3]}}, "dielectric_response": {"method": "Perturbation theory in r²SCAN+rVV10 by our DFT code, on a shifted 2×2×2 mesh, with the ions' part from the harmonic modes at Γ. One soft mode can dominate that part in a cell, so these are medians over every cell.", "known_error": "These weren't themselves checked against measurements. In 356 oxide cells both constants were a median 2% above those of a method in VASP, whose static constant erred by about 25% against measured oxides. That one was 1.6 to 1.8 times too high for five of nine films with much La or Zr, and only 0.4 to 0.6 of the four highest measured constants, those of Nb₂O₅, SrTa₂O₆, LaLuO₃ and a bismuth borate.", "electronic_dielectric_constant": 4.37, "static_dielectric_constant": 19.2, "mean_born_charges_e": {"Hf": 5.07, "O": -2.49, "Ta": 6.0}}, "notes_on_the_results": {"remarks": ["1 of the 6 melts showed Bragg peaks at first, and ended amorphous only when cooled again, faster."]}, "run_times": ["r²SCAN+rVV10 relaxation, perturbation theory with a field and Allen–Feldman sums in our DFT code, 6 runs (96 to 103 atoms): 672 to 902 s each on 16 vCPUs (AMD EPYC)."]}